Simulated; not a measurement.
{"formula": "Sc2SiO5", "space_group": "I4_1/amd", "property": "effective masses", "method": {"name": "r²SCAN without spin–orbit coupling or phonons, as the bare bands' conductivity masses, averaged over each edge's carriers at 300 K", "program": "The DFT code and BoltzTraP2 26.3.1", "known_error": "In our tests against HSE06 with spin–orbit coupling, r²SCAN's mean masses were 8% off for the electrons of 12 semiconductors and 13% off for the holes of nine, which were mostly too light."}, "notes": ["A carrier's mass is the harmonic mean over directions.", "The distance to the next band is the least at one k-point, among the states within 0.1 eV of the edge.", "Coordinates of k are in the reciprocal axes of the conventional cell.", "The remaining notes are on the crystal's structure and ground state.", "The gap in r²SCAN is typically 20 to 30% too narrow, by our tests."], "structure": {"origin_choice": 2, "cell": {"a": 5.586, "c": 12.716}, "sites": [["Sc", "8c", 0, 0, 0], ["Si", "4b", 0, 0.25, 0.375], ["O", "4a", 0, 0.75, 0.125], ["O", "16h", 0, 0.0025, 0.3062]], "relaxed_in": "r²SCAN", "starting_structure": "a calculated one from the Alexandria database"}, "values": {"electron_mass_mₑ": 0.83, "electron_masses_by_direction_mₑ": {"in the ab plane": 0.83, "along c": 0.81}, "electron_density_of_states_mass_mₑ": 0.81, "effective_density_of_conduction_states_at_300_K_per_cm3": 1.8e+19, "conduction_bottom_at": "Γ", "distance_to_the_next_conduction_band_eV": 1.22, "hole_mass_mₑ": 2.1, "hole_masses_by_direction_mₑ": {"in the ab plane": 1.9, "along c": 2.5}, "hole_density_of_states_mass_mₑ": 3.7, "effective_density_of_valence_states_at_300_K_per_cm3": 1.8e+20, "valence_top_at": "zone-boundary point k = (0, 0, 1)", "distance_to_the_next_valence_band_eV": 0.0}, "ground_state": {"method": "r²SCAN", "program": "dft", "energy_above_hull_meV_per_atom": 65, "magnetic_order": "none"}, "notes_on_the_results": {"notes": ["Two bands meet at the valence top.", "The remaining notes are on the crystal's structure and ground state.", "Another structure of this formula, one from the Materials Project in space group C2/c, lies 49 meV per atom below the crystal."]}, "run_times": {"this_property": ["r²SCAN single point with band energies (16 atoms, 75 k-points, bands at 34 k-points): 10 s on 4 vCPUs (AMD EPYC).", "r²SCAN single point with band energies, 4 runs (16 atoms, 75 k-points): from 9 s to 14 s (both of those: bands at 320 k-points) on 16 vCPUs (AMD EPYC), summing to 43 s.", "BoltzTraP2, band interpolation and Boltzmann transport (16 atoms, 6 bands, 416 irreducible k-points): 5 s on 4 vCPUs (Intel Xeon).", "Together these used 12 vCPU-minutes."]}}